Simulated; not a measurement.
{"formula": "NiZn2Ga", "space_group": "P6_3/mmc", "property": "relaxed structure and formation energy", "method": {"name": "r²SCAN", "program": "dft", "known_error": "On alloys and other crystals with few anions or none in our tests, it missed measured formation enthalpies by 0.05 eV per atom and volumes by 1.5% on average. Its competing phases and elements may have used one too. Put on one zero, their energies agreed within 0.13 meV per atom in nine of ten, but about one magnetic run in fifty ended in another state."}, "notes": ["A learned potential took the relaxation's first steps, and DFT finished it. No distortion of lower symmetry was looked for, except any that an order of spins or orbitals brings, so the crystal may be unstable against one.", "The hull is built from a list of measured and predicted phases of these elements, in the same method. Most of those were relaxed by a learned potential and then loosely by DFT, which in a few left the potential's cell as it was.", "In our tests the cohesive energies of 22 transition metals missed by 0.4 eV per atom on average, and a compound carries its elements' errors in proportion.", "The states at the Fermi level are averaged over about 0.1 eV.", "The formation energy is relative to ferromagnetic fcc Ni, hcp Zn and α-Ga.", "Our list of phases has no other structure of this formula, so none was compared."], "values": {"formation_energy_eV_per_atom": -0.233, "energy_above_hull_meV_per_atom": 37, "cohesive_energy_eV_per_atom": 2.84, "band_gap_eV": 0.0, "states_at_fermi_level_per_eV_per_atom": 0.24, "unenhanced_sommerfeld_coefficient_mJ_per_K2_per_mol_of_atoms": 0.55, "density_g_per_cm3": 7.85, "volume_Å3_per_atom": 13.7, "magnetic_order": "none", "dimensions_of_bonding": 3, "is_polar": false, "nearest_neighbours_Å": {"Ni–Ga": 2.35, "Ni–Zn": 2.5}, "neighbours": {"Ni": "3 Ga at 2.35 Å and 8 Zn (2 at 2.50 and 6 at 2.70 Å)", "Zn": "4 Ni (1 at 2.50 and 3 at 2.70 Å), 4 Zn (3 at 2.62 and 1 at 2.67 Å) and 3 Ga at 2.70 Å", "Ga": "3 Ni at 2.35 Å and 6 Zn at 2.70 Å"}, "shortest_distances_of_other_pairs_Å": {"Ga–Ga": 3.83}, "lowest_mixture_of_other_formulas": [{"formula": "Ni2Zn11", "space_group": "I-43m", "share_of_atoms": 0.591, "formation_energy_eV_per_atom": -0.168, "structure_is_from": "the Materials Project"}, {"formula": "Ni2Ga3", "space_group": "P-3m1", "share_of_atoms": 0.364, "formation_energy_eV_per_atom": -0.426, "structure_is_from": "the Materials Project"}, {"formula": "Ni3Ga7", "space_group": "R-3m", "share_of_atoms": 0.045, "formation_energy_eV_per_atom": -0.337, "structure_is_from": "our own calculations"}], "energy_above_that_mixture_meV_per_atom": 37}, "structure": {"cell": {"a": 4.064, "c": 7.661}, "sites": [["Ni", "2c", "1/3", "2/3", 0.25], ["Zn", "4f", "1/3", "2/3", 0.5759], ["Ga", "2b", 0, 0, 0.25]], "relaxed_in": "r²SCAN", "before_relaxation": {"source": "a calculated one from the Alexandria database", "space_group": "P6_3/mmc", "cell": {"a": 4.132, "c": 7.741}, "sites": [["Ni", "2c", "1/3", "2/3", 0.25], ["Zn", "4f", "1/3", "2/3", 0.5756], ["Ga", "2b", 0, 0, 0.25]]}}, "notes_on_the_results": {"notes": ["The relaxed crystal is itself among the listed phases, one from Alexandria.", "No lower state came from starting with parallel spins."]}, "run_times": {"relaxation_and_ground_state": ["The learned potential PET-OMat, first guess at the structure, which DFT may not use (8 atoms): 11 s on 4 vCPUs (AMD EPYC).", "r²SCAN single point, 5 runs (8 atoms): from 9 s (405 k-points, light settings) to 15 s (1,008 k-points) on 4 vCPUs (AMD EPYC), summing to 59 s.", "r²SCAN relaxation (8 atoms, 405 k-points, 6 steps): 17 s on 4 vCPUs (AMD EPYC).", "r²SCAN relaxation (8 atoms, 1,008 k-points, 5 steps): 7 s on 16 vCPUs (AMD EPYC).", "r²SCAN single point with band energies (8 atoms, 500 k-points, bands at 168 k-points): 26 s on 4 vCPUs (AMD EPYC).", "Together these used 9.4 vCPU-minutes."]}}